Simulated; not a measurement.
{"formula": "GeO2", "space_group": "P4_2/mnm", "property": "point defect", "of": {"defect": "N on O's site"}, "method": {"name": "r²SCAN supercell at one k-point, searched from several starting structures in PBEsol, corrected for its size, and set against HSE06's band edges", "program": "VASP 6.6.1, with our DFT code for the band edges and the permittivity, and pydefect 0.10.1 for the correction", "known_error": "Twenty-four acceptors' levels were 0.26 eV from measured ones on average, and mostly too deep; formation energies were 0.5 eV off for Schottky and Frenkel pairs, nearly all in halides, and a like calculation of neutral oxygen vacancies was 0.8 eV off."}, "notes": ["Charges from +1 to −1 were calculated, in a supercell of 96 atoms whose images lie 10.5 Å apart. There, at one mean-value k-point, away from Γ, VASP relaxed six defect structures with PBEsol, and then, with r²SCAN, the best at each charge that the defect held. A relaxation stops, often at its first step in the second functional, once it is predicted to gain under 4 meV more in the first or 8 meV in the second, and that gain is counted. One that runs out of steps may have up to 50 meV left. The size correction (after Kumagai and Oba) uses a static permittivity of 10.4 to 14.1 by axis.", "N₂ and O₂ are taken as no richer than at 1000 K and 1 bar, and all else is at 0 K.", "The remaining notes are on the crystal's structure and ground state.", "The gap in r²SCAN is typically 20 to 30% too narrow, by our tests."], "caution": "Some of these results are doubtful; see the notes after them.", "values": {"host_band_gap_eV": 3.73, "stable_charges": [1, 0, -1], "transition_levels": [{"charges": "+1/0", "above_valence_band_eV": 0.16, "below_conduction_band_eV": 3.58}, {"charges": "0/-1", "above_valence_band_eV": 2.41, "below_conduction_band_eV": 1.33}], "formation_energy_with_fermi_level_at_valence_band_top_eV": {"+1": 2.42, "0": 2.58, "-1": 4.99}, "formation_energy_with_fermi_level_in_mid_gap_eV": 2.58, "growth_for_these_energies": {"favours_the_defect": "most", "chemical_potentials_from_elements_at_0_K_eV": {"N": -1.03, "O": -2.73}, "in_equilibrium_with": ["elemental Ge", "N₂ gas at 1000 K and 1 bar"]}, "unpaired_electrons": {"+1": 0, "0": 1, "-1": 0}, "capture_of_a_carrier": {"charge_before": -1, "captures": "hole", "zero_phonon_line_eV": 2.41, "relaxation_energy_eV": 1.06, "mean_phonon_energy_meV": 65, "huang_rhys_factor": 16.2, "classical_barrier_to_nonradiative_capture_eV": 0.43, "emission_peak_if_radiative_eV": 1.35, "emission_width_at_300_K_eV": 0.67}}, "structure": {"cell": {"a": 4.411, "c": 2.87}, "sites": [["Ge", "2a", 0, 0, 0], ["O", "4f", 0.306, 0.306, 0]], "relaxed_in": "r²SCAN", "starting_structure": "a calculated one from the Materials Project"}, "ground_state": {"method": "r²SCAN", "program": "our DFT code", "energy_above_hull_meV_per_atom": 0, "magnetic_order": "none"}, "notes_on_the_results": {"notes": ["Aligned by the mean electrostatic potential, HSE06's valence-band top lies 0.93 eV below r²SCAN's, and its conduction-band bottom 0.32 eV above r²SCAN's, whose gap is 2.48 eV with the supercell's settings. Unless it is said below, a deep level stays put while those edges move, so its depth changes by that edge's shift.", "At a charge of −1, it has 3 Ge at 1.82 Å, where O had 3 Ge at 1.88 to 1.91 Å. At a charge of 0, with one unpaired electron and 76% of the atoms' spin on one N, it has 3 Ge at 1.92 Å, where O had 3 Ge at 1.88 to 1.91 Å. At a charge of +1, it has 3 Ge at 1.91 Å, where O had 3 Ge at 1.88 to 1.91 Å.", "At a charge of −1 the defect can capture a hole from the valence-band top, which frees 2.41 eV. The atoms then move, by 1.7 amu^½ Å in mass-weighted distance, and give 1.06 eV to phonons, so the emission peaks at 1.35 eV. Of that relaxation, 0.35 eV is the correction for the cell's size, mostly for the ions' polarisation beyond it. The motion and its forces are only those within the cell. By the forces that set off that motion, the phonons' mean energy is 65 meV, and so the Huang–Rhys factor is 16. That makes the band 0.62 eV wide at half its height in the cold, and 0.67 eV at 300 K. The two states' parabolas cross 0.43 eV up, which is the classical barrier to capture without light. Any error in HSE06's gap passes into these energies. Stiff modes rule the phonons' mean energy, so the Huang–Rhys factor is a lower bound. In our tests in GaN, this method's emission peaks were 0.15 to 0.9 eV too low.", "The level (+1/0) lies inside r²SCAN's own valence band, and would leave the gap if it moved with that edge to HSE06's. Only the nearest neighbours are listed, so longer bonds may be left out. HSE06 often makes so wide a gap too narrow, by a few tenths of an eV or, in the widest, by over 2 eV, so levels may lie further from one edge or both than is given, and one just inside the true gap may be missed. The edges' error also passes into the formation energies of charged states, and of those with a shallow or localised carrier.", "The remaining notes are on the crystal's structure and ground state.", "The crystal's relaxation began in space group Pnnm with 6 atoms in the primitive cell, and ended within 0.03 Å of the higher symmetry of space group P4_2/mnm."]}, "run_times": {"this_property": ["Our DFT code, r²SCAN single point (6 atoms, 160 k-points): 4 s on 4 vCPUs (AMD EPYC).", "Our DFT code, HSE06 single point (6 atoms, 200 k-points): 8 s on 16 vCPUs (AMD EPYC).", "Our DFT code, r²SCAN single point with band energies (6 atoms, 490 k-points, bands at 4 k-points): 6 s on 4 vCPUs (AMD EPYC).", "Our DFT code, r²SCAN DFPT Γ-point phonons, permittivity and Born charges with their ground state (6 atoms, 250 k-points, further k-points of its own for the field's response): 23 s on 4 vCPUs (AMD EPYC).", "pydefect, finite-size charge corrections, 7 runs: 2 to 3 s each on 4 vCPUs (AMD EPYC), summing to 17 s.", "Its runs, timed or not, include those on the perfect crystal, and any on an element, but not those behind its hull of competing phases."]}}